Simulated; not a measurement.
{"formula": "Mg3Pd4Zn", "space_group": "I4/mmm", "property": "Bader charges", "method": {"name": "r²SCAN, with Bader's analysis of the density", "program": "our DFT code", "known_error": "In our tests on over 100 crystals, our DFT code's and VASP's mean charges of an element differed by 0.01 e in the median, and by about 0.3 e at most, in perchlorates, where our DFT code's match a calculation with all the electrons."}, "notes": ["A Bader charge is not an oxidation state: in a salt it's usually smaller, and in an alloy it also counts how the atoms share the space.", "Our own script averages the atoms' charges, and gives any maximum of the density on a bond between two like atoms of a non-metal or metalloid to those atoms.", "Electrons between the atoms, as in an electride, count as an atom's unless the density has a maximum there."], "values": {"mean_charges_e": {"Mg": 1.59, "Pd": -1.27, "Zn": 0.3}, "mean_basin_volumes_Å3": {"Mg": 5.4, "Pd": 23.1, "Zn": 12.8}}, "structure": {"cell": {"a": 4.489, "c": 12.043}, "sites": [["Mg", "2a", 0, 0, 0], ["Mg", "4e", 0, 0, 0.2529], ["Pd", "8g", 0, 0.5, 0.122], ["Zn", "2b", 0, 0, 0.5]], "relaxed_in": "r²SCAN", "starting_structure": "a calculated one from the Alexandria database"}, "ground_state": {"method": "r²SCAN", "program": "our DFT code", "energy_above_hull_meV_per_atom": 7, "magnetic_order": "none"}, "run_times": {"this_property": ["Our DFT code, r²SCAN single point with Bader charges (8 atoms, 800 k-points): 20 s on 4 vCPUs (AMD EPYC)."]}}